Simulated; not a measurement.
{"formula": "Ca8N4S", "space_group": "F-43m", "property": "spin–orbit splittings at the band edges", "method": {"name": "r²SCAN with spin–orbit coupling", "program": "dft", "known_error": "In our tests on 11 semiconductors with no atom heavier than tellurium, r²SCAN's split-off energies were typically 5% under the measured ones (in Carrier and Wei, arXiv:cond-mat/0403409), while its gaps are usually too narrow, and its spin splittings have had only one test against measurement (Sakano et al., arXiv:1205.3005)."}, "notes": ["The bands, and so the gap, were made self-consistent with spin–orbit coupling, with no atom moved."], "values": {"r²SCAN_gap_without_the_coupling_eV": 1.01, "r²SCAN_gap_with_the_coupling_eV": 1.01, "valence_top_at": "L", "conduction_bottom_at": "L", "valence_spin_splitting_meV": 0, "valence_spin_splitting_coefficient_α_eV_Å": "under 0.05", "conduction_spin_splitting_meV": 0, "conduction_spin_splitting_coefficient_α_eV_Å": "under 0.05"}, "structure": {"cell": {"a": 10.53}, "sites": [["Ca", "16e", 0.1445, 0.1445, 0.1445], ["Ca", "16e", 0.6082, 0.6082, 0.6082], ["N", "16e", 0.376, 0.376, 0.376], ["S", "4a", 0, 0, 0]], "relaxed_in": "r²SCAN", "starting_structure": "a calculated one from the Alexandria database"}, "ground_state": {"method": "r²SCAN", "program": "dft", "energy_above_hull_meV_per_atom": 55, "magnetic_order": "none"}, "notes_on_the_results": {"notes": ["Without the coupling, neither edge is a threefold level that lies clear of the other bands, so no split-off energy is given.", "Spins at the valence edge: the band's two branches lie within 1 meV of each other. Near L they have no splitting that is linear in k, or one with a coefficient under 0.05 eV Å. The fit gives about 0.009, which is too small to be resolved here.", "Spins at the conduction edge: the band's two branches lie within 1 meV of each other. Near L they have no splitting that is linear in k, or one with a coefficient under 0.05 eV Å.", "The remaining notes are on the crystal's structure and ground state.", "At its size, the gap in r²SCAN is typically 20 to 40% too narrow, by our tests, and can be under half the real one."]}, "run_times": {"this_property": ["r²SCAN+SOC single point with band energies (13 atoms, 3×3×3 k-mesh, with a search for the band edges over many further k-points): 20 s on 16 vCPUs (AMD EPYC)."]}}